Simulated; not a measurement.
{"formula": "C28H28CoN2O6", "space_group": "P-1", "property": "orbital make-up of the electronic states", "method": {"name": "r²SCAN+rVV10, with Löwdin's projections of the states", "program": "our DFT code", "known_error": "In our tests on 61 crystals, our DFT code and VASP agreed within 0.05 eV on a centre and 1 point on a share nine times in ten, but another choice of orbitals often changes a share by 10 to 60% of itself, and typically moves a centre by 0.1 eV, or by 0.3 for an early metal's d and 0.7 for a metal's p."}, "notes": ["Our DFT code projects the states on free atoms' orbitals, made orthogonal by Löwdin's method, and our own script averages over energy, so counts and shares are approximate.", "A shell's centre is the mean energy of the middle 80% of its filled states, over all its element's atoms, and its marks are the means around their 10% and 90% points. Its count includes its share of the bonds, so a formally empty shell has one too.", "Energies are from the valence-band top, and states are counted down to −12 eV. A shell may have gaps between its marks, so its centre is a mean and needn't be a level. Weight in a distant band can pull a mark far out, and the centre too.", "The shares of the highest filled and the lowest empty state are means over any states that are degenerate with them. Those within 0.3 eV can differ, since a flatter band nearby can outweigh that state.", "The rest of the states lies in shells that aren't named, such as most elements' outer s, or in no orbital, as between the atoms. Most metals' empty p shells aren't projected on, so their neighbours' counts and shares take in part of that weight.", "The remaining notes are on the crystal's structure and ground state.", "Without a U, the gap in r²SCAN+rVV10 of a compound with moments on an open d shell can be several times too narrow.", "r²SCAN+rVV10 can choose the wrong magnetic order, or give one to a crystal that really has none."], "caution": "Some of these results are doubtful; see the notes after them.", "structure": {"cell": {"a": 6.058, "b": 9.358, "c": 10.827, "alpha": 97.94, "beta": 97.16, "gamma": 106.72}, "sites": [["N", "2i", 0.2484, 0.6293, 0.8806], ["H", "2i", 0.0355, 0.4391, 0.7506], ["H", "2i", 0.0919, 0.4068, 0.9072], ["H", "2i", 0.1035, 0.4888, 0.1301], ["H", "2i", 0.0918, 0.3269, 0.2831], ["H", "2i", 0.2997, 0.8078, 0.6705], ["H", "2i", 0.3355, 0.9044, 0.4755], ["H", "2i", 0.3412, 1.0041, 0.3345], ["H", "2i", 0.3811, 0.859, 0.9404], ["H", "2i", 0.3715, 0.6542, 0.3578], ["H", "2i", 0.4455, 0.369, 0.4429], ["H", "2i", 0.3867, 0.7563, 0.1589], ["H", "2i", 0.3981, 0.268, 0.1223], ["H", "2i", 0.4564, 0.5729, 0.754], ["H", "2i", 0.4692, 0.4558, 0.0904], ["Co", "1a", 0, 0, 0], ["C", "2i", 0.027, 0.1137, 0.7181], ["C", "2i", 0.036, 0.1723, 0.6008], ["C", "2i", 0.0563, 0.4883, 0.8507], ["C", "2i", 0.0763, 0.2885, 0.3722], ["C", "2i", 0.1428, 0.7892, 0.6018], ["C", "2i", 0.1622, 0.8455, 0.4909], ["C", "2i", 0.1902, 0.9767, 0.2582], ["C", "2i", 0.2216, 0.7622, 0.9259], ["C", "2i", 0.2397, 0.1392, 0.8051], ["C", "2i", 0.2568, 0.2547, 0.5742], ["C", "2i", 0.2728, 0.31, 0.4602], ["C", "2i", 0.4557, 0.2255, 0.7735], ["C", "2i", 0.463, 0.2804, 0.664], ["C", "2i", 0.4731, 0.6201, 0.8542], ["O", "2i", 0.0327, 0.7766, 0.9501], ["O", "2i", 0.2311, 0.031, 0.1609], ["O", "2i", 0.2523, 0.0882, 0.9085]], "relaxed_in": "r²SCAN+rVV10", "starting_structure": "a measured one from the Crystallography Open Database"}, "values": {"filled_shells": {"N 2p": {"electrons_per_atom": 2.9, "centre_eV": -6.09, "lower_mark_eV": -9.4, "upper_mark_eV": -2.3}, "H 1s": {"electrons_per_atom": 0.7, "centre_eV": -6.92, "lower_mark_eV": -10.2, "upper_mark_eV": -4.0}, "Co 3d": {"electrons_per_atom": 7.2, "centre_eV": -2.03, "lower_mark_eV": -5.4, "upper_mark_eV": -0.2}, "C 2p": {"electrons_per_atom": 2.6, "centre_eV": -6.25, "lower_mark_eV": -9.7, "upper_mark_eV": -2.6}, "O 2p": {"electrons_per_atom": 4.7, "centre_eV": -5.14, "lower_mark_eV": -8.8, "upper_mark_eV": -1.9}}, "shares_within_0.3_eV_of_the_valence_band_top_percent": {"Co 3d": 85, "O 2p": 8, "C 2p": 4, "N 2p": 1, "the rest": 1}, "shares_within_0.3_eV_of_the_conduction_band_bottom_percent": {"C 2p": 67, "O 2p": 16, "Co 3d": 13, "the rest": 3}, "shares_of_the_highest_filled_state_percent": {"Co 3d": 85, "O 2p": 9, "C 2p": 4, "N 2p": 1, "the rest": 1}, "shares_of_the_lowest_empty_state_percent": {"C 2p": 78, "O 2p": 19, "the rest": 3}, "other_spins_edge_below_the_valence_band_top_eV": 0.35, "other_spins_edge_above_the_conduction_band_bottom_eV": 0.02, "top_and_bottom_have_opposite_spins": false}, "ground_state": {"method": "r²SCAN+rVV10", "program": "our DFT code", "energy_above_hull_meV_per_atom": 172, "magnetic_order": "ferromagnetic", "kind_of_order_is_decided_in_this_method": false}, "notes_on_the_results": {"notes": ["What a shell has below the lowest energy that is counted, as in the 2s bands of N, O and F, is left out, so its count can be short. That limit may run through a band here, so the marks and centres of H 1s may depend on it.", "The remaining notes are on the crystal's structure and ground state.", "Its volume ends 9% smaller than in the measured structure from which it began. The calculation leaves out thermal and zero-point expansion.", "The magnetic order is undecided, since the lowest states are too close to rank with confidence.", "With one of its ions in another spin state, the crystal lies about as low, and the real one may be in that state."]}, "run_times": {"this_property": ["Our DFT code, r²SCAN+rVV10 single point with density of states (65 atoms, 45 k-points, 420-point k-mesh for the density of states, spin-polarised): 10 min on 16 vCPUs (Intel Xeon)."]}}